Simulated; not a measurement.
{"defect": "Si in place of Al", "place": "7.1 Å into the amorphous Al₂O₃ from interface 2, the lower (001) face of Si under Al₂O₃", "stack": "Al₂O₃ on Si(001)", "series": ["Si on the Al site of amorphous Al₂O₃ in a stack of Al₂O₃ on Si(001), by its depth at interface 2, the lower (001) face of Si under Al₂O₃"], "model": "The clean cell has 255 atoms and is 10.9 × 10.9 Å in the plane. It repeats 17 Å of Si and 15 Å of amorphous Al₂O₃, with no vacuum. The cell is a periodic stack of 17 Å of Si(001), at its own r²SCAN lattice in the plane, and 15 Å of amorphous Al₂O₃, of about 3.2 g/cm³. The channel's two faces have 24 Si–O and 4 Si–H bonds, and 2 Si–Si between their own atoms. The film has just enough oxygen to close every shell. The learned potentials NEP89 and PET-MAD melted the film and cooled it over about 110 ps, with restraints that kept the faces' chosen bonds, the layers and a small dipole, and kept it from crystallising. It was chosen from several such quenches for a clean gap and a weak field in the channel, in r²SCAN. r²SCAN made and undid 12 defects in it, to let it settle, and relaxed its atoms and its period. A real interface has many local structures, and this is only one model. The disorder of so small a cell leaves a built-in field of about 0.7 V/nm in the film, in HSE06, which shifts its levels with depth.", "method": "Plane-wave PAW DFT in our DFT code, with waves that fade out about a cutoff of 510 eV and end at 561, the one k-point (¼, ¼, ¼) and 0.01 eV of Gaussian smearing. The meta-GGA r²SCAN and the screened hybrid HSE06 each relaxed all the atoms, at a fixed lattice. The learned potential PET-MAD, which knows no charge, relaxed 42 starts near this site and proposed 8 forms. Rough neutral single points, and then the relaxed states' orbitals, suggested which charges could be stable with the Fermi level between about -1.6 and 2.6 eV on HSE06's scale below. No charge past ±4 was tried, nor past ±2 in a cell that differs from the clean one only by an O atom or an added H. r²SCAN relaxed the likeliest forms, and some that were built by rule, with the charge +1 or 0. In each charge that it held, it also relaxed any new form among the lowest two that another learned potential found from those forms and 32 or more distortions. That search had two rounds, whose starts and forms are counted together, repeats included. The second had more and other distortions, and handed up to twice as many forms to r²SCAN. HSE06 relaxed the lowest of them and further starts, with the charge +1 or 0. Each charge's lowest state was then solved again, in every functional, with a free spin and a search for lower electronic states. A charge counts only if it stays at the defect. Its periodic images are removed by this study's own solution of Komsa and Pasquarello's model, with a Gaussian charge and a fitted dipole between layers of calculated permittivity, lined up at the far atoms. As a check, HSE06 relaxed each state again in a cell of twice the area, without that search. A layer's band edges are calculated apart, in the same functional on a k-mesh, and lined up by the potential at its inner atoms. They are the bulk material's, and lack a thin layer's confinement, though a monolayer's are those of the lone sheet. A crystal's have r²SCAN's shift from spin–orbit coupling, which nothing else has, and a glass's lie in the tails of its bands. No energy has vibrations or temperature.", "known_errors": "Against 10 measured levels of dangling bonds at Si and SiC under SiO₂, HSE06 was 0.58 eV off on average (28% of the gap). That failed our check, as it did no better between like cases than predicting no change. On Si its +1/0 levels were on average 0.31 eV too low (28%), and its 0/−1 levels 0.13 eV too high (12%). On SiC those of a C adatom over a second-layer C, which may not be the measured centre, were 2.01 eV too high (62%). Against 46 measured levels of main-group defects in bulk crystals, placed in the middle of such stacks' channels, HSE06 gave a value for 43, and was 0.13 eV off on average (7% of the gap). That missed our marks, but beat predicting no change between like cases. Against 24 measured levels of transition metals placed likewise, HSE06 was 0.18 eV off on average (13% of the gap). That passed our check. Against 9 measured levels in insulators, which are less surely assigned, HSE06 gave a value for 7, and was 0.54 eV off on average (8% of the insulator's calculated gap), mostly too low. That missed our marks, but beat predicting no change between like cases. Against 36 measured valence offsets at insulators, HSE06 was 0.73 eV off on average (36% of their size), mostly too low. That missed our marks, but beat predicting no change between like cases. HSE06's isotropic hyperfine couplings were a median of 22% from 9 measured ones. That missed our marks, but beat predicting no change between like cases. This stack's HSE06 barrier for holes from Si into amorphous Al₂O₃, as a mean over its interfaces, is 0.44 eV (14%) under the median of 4 laboratories' measurements, which span 0.8 eV. This stack's HSE06 barrier for electrons from the valence edge of Si into amorphous Al₂O₃, as a mean over its interfaces, is 0.74 eV (22%) under the median of 2 laboratories' measurements. A 4×4 k-mesh moved r²SCAN's formation energies of seven defects by up to 0.03 eV (about 1%) in a stack on Si that is 12 Å wide, and a Si vacancy's by 0.18 eV (about 5%) in one of 11 Å. The search for forms had one round unless the method says two, and it can miss a lower one, above all in a glass. After one round, a harder search put some charge over 0.1 eV lower in r²SCAN in 18 of 70 random defects, by 0.55 eV on average (19% of those formation energies) and up to 1.3. After two, a third round did so in 8 of 50 others, by 0.47 eV on average (23% of those formation energies) and up to 1.0. A state with fewer than two unpaired electrons had our DFT code's light search for lower electronic states, and its standard one lowered none of 180 such states. In 139 defects, VASP's r²SCAN levels on the same structures differed by 0.02 eV on average (0.8% of the first layer's HSE06 gap).", "notes": ["In HSE06's charge +1 the stack has rebonded well beyond the defect, and an atom over 5 Å away has moved by over 1 Å. Its energy and levels include that rearrangement.", "In HSE06's charge +1 the atoms that have moved or rebonded reach nearly or right across the cell, so that form may need its own periodic images. ", "None of the other charges that were tried gave HSE06 a deep level in that range. This cell can't show a shallow level.", "The defect may have further levels in its own layer's wider gap, since a charge whose orbital lies in the bands of Si can't be kept on it here."], "conventions": "Edges, levels and orbitals count from each functional's own valence edge of Si, where that layer comes nearest to the defect. A formation energy has the Fermi level there, and exchanges atoms with Si and fcc Al. A solid element has its r²SCAN structure, a dense k-mesh, and no spin unless it's Cr, Mn, Fe, Co or Ni. A hybrid's energy for a metal is a doubtful zero, as the program often warned there of an unstable state, and its search lowered Co and Ni by 0.1 to 0.3 eV an atom. Atoms keep their numbers in the clean stack. The near atoms' places count from the defect's centre, with z across the layers. Each is at its periodic image nearest that, so a bond may cross the cell's edge. An IAO charge is an atom's charge in our DFT code's intrinsic atomic orbitals.", "the_site_in_the_clean_stack_in_HSE06": {"atoms": [{"atom": "Al250", "bonds_angstrom": ["O 1.812", "O 1.826", "O 1.888", "O 1.930", "O 1.962"], "iao_charge": 1.29}]}, "band_edges_eV": {"HSE06": {"Si": {"valence": 0.0, "conduction": 1.13}, "amorphous Al₂O₃": {"valence": -2.86, "conduction": 2.58}}, "HISS": {"Si": {"valence": 0.0, "conduction": 1.41}, "amorphous Al₂O₃": {"valence": -3.31, "conduction": 3.2}}, "TASK": {"Si": {"valence": 0.0, "conduction": 1.0}, "amorphous Al₂O₃": {"valence": -2.54, "conduction": 3.58}}, "r²SCAN": {"Si": {"valence": 0.0, "conduction": 0.76}, "amorphous Al₂O₃": {"valence": -2.25, "conduction": 2.13}}, "G₀W₀ from HSE06, in the bulk crystal, on HSE06's scale, with no like correction to the defect's levels": {"known_error": "G₀W₀'s edges aren't shown to be better than the hybrids'. It has no vertex terms or vibrations, its gap of Si is 1.41 eV, or 26% over the 1.12 measured at room temperature, and a start from r²SCAN made seven crystals' gaps 6 to 15% narrower.", "Si": {"valence": -0.55, "conduction": 0.86}}}, "lowest held charges as the Fermi level rises through the gap of Si": {"HSE06": ["+1"], "HISS": ["+1"], "TASK": ["+1"], "r²SCAN": ["+1"]}, "charge_states": [{"charge": "+1", "formation_energy_eV": {"HSE06": 0.76, "HISS": 0.6, "r²SCAN": 1.06}, "in_HSE06": {"net_spin_moment_mu_B": 0, "atoms": [{"atom": "Si256", "bonds_angstrom": {"O190": 1.567, "O198": 1.647, "O178": 1.661, "O138": 1.687}, "bond_angles_degrees": [95.4, 97.8, 105.2, 114.1, 115.7, 122.5], "iao_charge": 1.77}, {"atom": "O117", "bonds_angstrom": {"Si1": 1.617, "Si6": 1.638}, "bond_angles_degrees": [149.3], "iao_charge": -0.9, "iao_charge_in_the_clean_stack": -0.84}, {"atom": "Al182", "bonds_angstrom": {"O147": 1.829, "O119": 1.835, "O142": 1.838, "O207": 1.886, "O176": 1.927}, "iao_charge": 1.35, "iao_charge_in_the_clean_stack": 1.35}, {"atom": "O128", "bonds_angstrom": {"Al162": 1.761, "Al132": 1.934, "Al151": 2.086}, "bond_angles_degrees": [97.8, 127.2, 134.6], "iao_charge": -0.88, "iao_charge_in_the_clean_stack": -0.91}, {"atom": "Al241", "bonds_angstrom": {"O190": 1.734, "O243": 1.746, "O232": 1.756, "O193": 1.806}, "bond_angles_degrees": [97.1, 99.0, 105.0, 105.8, 116.1, 130.8], "iao_charge": 1.36, "iao_charge_in_the_clean_stack": 1.37}, {"atom": "Al132", "bonds_angstrom": {"O236": 1.822, "O164": 1.879, "O201": 1.932, "O128": 1.934, "O198": 2.031, "O186": 2.052}, "iao_charge": 1.28, "iao_charge_in_the_clean_stack": 1.29}, {"atom": "O178", "bonds_angstrom": {"Si256": 1.661, "Al167": 1.819, "Al187": 1.848}, "bond_angles_degrees": [100.5, 120.0, 136.2], "iao_charge": -0.88, "iao_charge_in_the_clean_stack": -0.9}, {"atom": "O138", "bonds_angstrom": {"Si256": 1.687, "Al244": 1.943, "Al151": 1.944}, "bond_angles_degrees": [110.7, 113.5, 132.8], "iao_charge": -0.84, "iao_charge_in_the_clean_stack": -0.88}], "new_bonds_angstrom": {"O116–Al253": 1.93, "O128–Al132": 1.93, "O128–Al151": 2.09, "O138–Al151": 1.94, "O138–Al244": 1.94, "O138–Si256": 1.69, "O142–Al253": 1.99, "Al151–O201": 1.83, "Al157–O234": 2.24, "Al167–O178": 1.82, "Al174–O198": 1.84, "O176–Al182": 1.93, "O178–Al187": 1.85, "O178–Si256": 1.66, "O190–Al241": 1.73, "O190–Si256": 1.57, "O198–Si256": 1.65}, "broken_bonds_angstrom": {"O117–Al182": 3.25, "O128–Al241": 4.39, "Al132–O178": 4.27, "O138–Al167": 3.38, "O138–Al187": 4.14, "O142–Al255": 2.98, "Al148–O201": 2.75, "Al151–O176": 3.14, "Al151–O190": 3.86, "O152–Al253": 3.41, "Al162–O198": 3.58, "Al174–O178": 3.79, "O190–Al244": 4.03, "O227–Al253": 3.2}, "largest_move_of_a_host_atom_angstrom": {"within 5 Å": 3.05, "beyond": 1.08}, "included_correction_for_periodic_images_eV": 0.01, "near_atoms_angstrom": {"Si256": [0.0, 0.0, 0.0], "O190": [1.15, 0.84, 0.65], "O198": [-0.52, 0.58, -1.45], "O178": [0.73, -1.38, -0.56], "O138": [-1.03, -0.79, 1.08], "O128": [-1.55, 1.84, 0.51], "Al151": [-2.57, 0.31, 1.5], "Al167": [-0.16, -2.48, -1.71], "Al241": [2.78, 1.18, 0.14], "Al244": [-0.7, -2.7, 1.2], "Al132": [-2.29, 1.56, -1.25], "O201": [-3.19, 0.19, -0.22], "Al174": [0.15, 1.6, -2.83], "Al187": [2.47, -1.96, -0.82], "Al162": [-0.51, 3.16, 1.03], "O232": [3.35, -0.33, -0.57], "O159": [-1.11, -3.28, -0.45], "O243": [2.66, 2.54, -0.95], "O186": [-1.12, 2.77, -2.42], "O164": [-2.9, 0.58, -2.74], "O176": [-0.76, 0.23, 4.06], "O193": [3.34, 2.09, 1.59], "O207": [-2.83, 1.47, 2.88], "O236": [-3.47, 2.94, -1.44], "Al182": [-2.05, 1.55, 4.6], "O147": [-0.58, 2.63, 4.73], "O142": [-2.91, 3.17, 4.73], "O119": [-2.3, 0.37, 5.98], "Si1": [-2.91, 0.65, 7.53], "O117": [-4.09, 1.68, 7.12], "Si6": [-5.22, 2.77, 7.58]}}, "higher_forms_without_the_electronic_search": {"HSE06": [{"eV_higher": 0.07, "net_spin_moment_mu_B": 0, "new_bonds_angstrom": {"O116–Al253": 1.92, "O128–Al132": 2.0, "O128–Si256": 1.85, "O138–Al151": 1.83, "O138–Al244": 2.0, "O138–Si256": 1.75, "Al167–O178": 1.84, "Al174–O198": 1.82, "O178–Al187": 1.99, "O178–Al244": 2.2, "O178–Si256": 1.85, "O190–Al241": 1.71, "O190–Si256": 1.61, "O198–Si256": 1.69}, "broken_bonds_angstrom": {"O128–Al241": 4.02, "Al132–O178": 4.2, "O138–Al167": 3.45, "O138–Al187": 4.25, "Al151–O190": 3.89, "O152–Al253": 3.05, "Al162–O198": 3.6, "Al174–O178": 3.97, "O190–Al244": 3.99, "O227–Al253": 3.21}}], "r²SCAN": [{"eV_higher": 0.05, "net_spin_moment_mu_B": 0, "new_bonds_angstrom": {"O116–Al253": 1.91, "O128–Al132": 1.99, "O128–Si256": 1.87, "O138–Al151": 1.83, "O138–Al244": 1.99, "O138–Si256": 1.75, "Al167–O178": 1.85, "Al174–O198": 1.82, "O178–Al187": 1.98, "O178–Al244": 2.18, "O178–Si256": 1.86, "O190–Al241": 1.72, "O190–Si256": 1.61, "O198–Si256": 1.69}, "broken_bonds_angstrom": {"O128–Al241": 4.02, "Al132–O178": 4.21, "O138–Al167": 3.45, "O138–Al187": 4.26, "Al151–O190": 3.88, "O152–Al253": 3.04, "Al162–O198": 3.62, "Al174–O178": 3.98, "O190–Al244": 3.96}}, {"eV_higher": 0.18, "net_spin_moment_mu_B": 0, "new_bonds_angstrom": {"O116–Al253": 1.91, "O128–Al151": 2.02, "O128–Si256": 1.89, "O138–Al151": 1.92, "O138–Al244": 1.85, "O138–Si256": 1.72, "Al167–O178": 1.81, "Al174–O198": 1.85, "O178–Al187": 1.91, "O178–Si256": 1.78, "O190–Al241": 1.73, "O190–Si256": 1.62, "O198–Si256": 1.71}, "broken_bonds_angstrom": {"O128–Al241": 4.14, "Al132–O178": 4.15, "O138–Al167": 3.33, "O138–Al187": 4.07, "Al151–O190": 3.64, "O152–Al253": 3.0, "Al162–O198": 3.31, "Al174–O178": 3.7, "O190–Al244": 4.16}}, {"eV_higher": 0.59, "net_spin_moment_mu_B": 0, "new_bonds_angstrom": {"O128–Si256": 1.65, "O138–Si256": 1.88, "O178–Si256": 1.68, "O190–Si256": 1.74, "O198–Si256": 1.84}, "broken_bonds_angstrom": {"O128–Al162": 2.34}}]}}], "to_add_to_HSE06's_formation_energies_eV": {"with Al from amorphous Al₂O₃ that is in equilibrium with the element O": -7.49}, "charges_tried_and_not_held": {"HSE06": {"0": "an electron lay in the stack's own empty states, wholly or in part"}, "r²SCAN": {"0": "an electron lay in the stack's own empty states, wholly or in part"}}, "agreement_of_the_functionals": {"formation_energies_of_one_sign": "1 of 1"}, "run_times": ["r²SCAN relaxation in our DFT code (255 atoms): 63 s on 16 vCPUs (AMD EPYC).", "search of the defect's forms with the learned potential PET-MAD, 2 runs (255 atoms): 165 to 270 s each on 16 vCPUs (AMD EPYC, Intel Xeon).", "r²SCAN single point with a search for lower states in our DFT code (255 atoms): 123 s on 16 vCPUs (AMD EPYC).", "r²SCAN rough single points on the proposed forms in our DFT code, 2 runs (255 atoms): 114 to 125 s each on 16 vCPUs (AMD EPYC 9755).", "r²SCAN relaxation in our DFT code, 12 runs (255 atoms): 10 to 24 s each on one H100.", "relaxations with a learned potential, and not DFT, 2 runs (255 atoms): 10 to 15 s each on one shared H100.", "r²SCAN single point with a search for lower states in our DFT code, 2 runs (255 atoms): 11 s each on one H100.", "HSE06 relaxation in our DFT code (255 atoms): 289 s on 16 vCPUs (AMD EPYC).", "HSE06 single point with a search for lower states in our DFT code (255 atoms): 433 s on 32 vCPUs (AMD EPYC).", "HSE06 relaxation in our DFT code, 4 runs (255 to 510 atoms): 14 to 64 s each on one H100.", "HSE06 single point with a search for lower states in our DFT code (255 atoms): 32 s on one H100.", "HISS single point with a search for lower states in our DFT code (255 atoms): 47 s on one H100.", "HISS single point with a search for lower states in our DFT code (255 atoms): 512 s on 32 vCPUs (AMD EPYC).", "TASK single point with a search for lower states in our DFT code (255 atoms): 11 s on one H100.", "TASK single point with a search for lower states in our DFT code (255 atoms): 87 s on 16 vCPUs (AMD EPYC).", "HSE06 relaxation in our DFT code (510 atoms): 31 s on one H200."]}